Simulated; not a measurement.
{"property": "adsorption energy beyond DFT", "adsorbate": "AlMe2Cl", "adsorbate_name": "chlorodimethylaluminium", "adsorbate_formula": "C2H6AlCl", "surface": "α-quartz SiO₂(0001) with 9.7 geminal silanols per nm²", "series": ["Adsorption of the methylaluminium chlorides on α-quartz SiO₂(0001) with 9.7 geminal silanols per nm², changing the number of Cl", "Adsorption of compounds of Al on α-quartz SiO₂(0001) with 9.7 geminal silanols per nm², changing the ligands", "Adsorption of AlMe2Cl on hydroxylated SiO₂, changing its form and face", "Adsorption of AlMe2Cl on α-quartz SiO₂(0001), changing how the surface is ended"], "definition": "The energy of the slab with one adsorbate, less those of the relaxed clean slab and the free adsorbate, so that a negative one means binding. It has no zero-point, thermal or spin–orbit term.", "slab": "The slab was cut from the bulk crystal, with five planes of Si. Its lowest layers are held at the bulk's places, and their cut bonds are capped with OH. Its top was annealed with the learned potential PET-MAD-S 1.6, and r²SCAN+rVV10 then chose among several forms. Its cell has 35 Si, 84 O and 28 H, and one adsorbate on one side, which is 0.70 per nm².", "structures": "A value beyond DFT is from single points on r²SCAN+rVV10's lattice and structures, and not at its own minimum. The structure with the adsorbate is the lowest found in which it stays whole, from poses that learned potentials proposed. Its Al is bonded to 1 O of the surface. It accepts 1 hydrogen bond.", "methods": {"RPA": "Exact exchange and the RPA's correlation on PBEsol's orbitals, with PAW, cutoffs of 570 eV for the orbitals and 200 eV for the response, and the DFT code's own corrections for that cutoff and for the mesh. It takes the whole slab, without spin, in a cell 24 Å high, with the Γ point, and the free adsorbate in a box. rSE adds renormalised single excitations.", "CCSD(T)-corrected": "The slab's value in RPA+rSE, plus CCSD(T)'s less RPA+rSE's on the slab's atoms that lie round the adsorbate, which are cut alike from the clean slab. With H on their 9 cut bonds they make a cluster of 3 separate pieces, H8O7Si3, H8O6Si3 and H2O. CCSD(T) is MP2, extrapolated from triple- and quadruple-zeta sets with half of the counterpoise correction, plus its difference from MP2 in the smaller set, with frozen cores, frozen natural orbitals and a tolerance of 1 meV. The sets are correlation-consistent, with diffuse functions on Cl and O. The cluster's RPA is extrapolated like its MP2, and its functionals take the larger set.", "the functionals": "Plane-wave PAW DFT, with a dipole correction and Gaussian smearing of 0.01 eV, extrapolated to none. r²SCAN+rVV10 relaxed the slabs at a cutoff of 570 eV with the Γ point. rev-vdW-DF2, RPBE-D3, HSE06-D3 and ωB97M-V are self-consistent single points on those structures, at 510 eV (570 for ωB97M-V). D3 is the dftd3 library's, with zero damping for RPBE and Becke–Johnson damping for HSE06. The free adsorbate is in a box, at Γ, relaxed from a conformer that the learned potential OrbMol chose. The DFT code's cutoffs are the middle of a smooth edge, and its single points have its search for lower electronic states. The slab's runs have no spin, and that with the adsorbate was tested for a magnetic state."}, "known_errors": {"beyond DFT": "This sort of face and adsorbate is unchecked against measurements. Against 14 measured energies of small molecules on hydroxylated silica, CCSD(T)-corrected erred by 0.43 eV (79%) on average, nearly all by binding too strongly, which missed our marks; r²SCAN+rVV10 erred by 0.51 eV (95%) in the same cases. All but one set a powder against the best site of one patch of glass, which is a hollow or a strained Si. In tests of convergence alone, a finer mesh or a higher response cutoff moved the RPA by 0.01 eV (1%) on average. A larger cluster moved the corrected value by 0.01 eV (1%). It also keeps the difference between RPA+rSE in plane waves and in Gaussians, which was 0.02 eV (2%) on average and 0.09 eV at most.", "the functionals": "Against 14 measured energies of small molecules on hydroxylated silica, r²SCAN+rVV10 failed our check. It missed them by 0.51 eV on average (95% of their mean), mostly binding too strongly, and changes between like cases by 0.30 eV (326%). The other methods' errors in the energies were 83% in rev-vdW-DF2, 78% in RPBE-D3, 101% in HSE06-D3 and 93% in ωB97M-V. All but one of those cases set a powder against the best site of a small patch of glass, which has deep hollows and strained Si. They leave out additions across a Si–O bond, by a rule made after the first results. On quartz, the one crystal, r²SCAN+rVV10's error was 5%. None of those adsorbates had Al or Cl. In 76 adsorptions of molecules on silicon and, less often, its oxide and nitride, mostly weak ones, the mean differences from our values corrected to CCSD(T) were 8% (0.05 eV) for r²SCAN+rVV10, 10% for rev-vdW-DF2, 12% for ωB97M-V, 15% for RPBE-D3 and 17% for HSE06-D3. In 70 random cases, two searches that were at least as thorough as this one differed by over 0.05 eV in five (by up to 1.2 eV, or about 50%), and in a sixth only one of them found a minimum with the molecule whole. So a lower structure is missed in a few per cent or more. In 25 cases, 1.3 to 2 times the area moved the energy by 0.02 eV on average (1%), and 0.19 at most. In 27 cases on nine crystalline faces, a slab half as thick again moved it by 0.01 eV on average (1%) and 0.08 at most, but on rutile TiO₂(110) the thickness moved it by up to 0.3 eV (12%)."}, "notes": ["The energies count from a single molecule, but its vapour can be largely dimers or larger clusters, from which it would bind less strongly."], "adsorption_energy_eV": {"CCSD(T)-corrected": -1.19, "RPA+rSE": -1.2, "RPA": -1.06, "r²SCAN+rVV10": -1.34, "rev-vdW-DF2": -1.14, "RPBE-D3": -0.99, "HSE06-D3": -1.34, "ωB97M-V": -1.27}, "agreement": "All the methods agree on the sign.", "by_how_much_each_binds_more_than_that_CCSD(T)_value_percent": {"RPA+rSE": 1, "RPA": -11, "r²SCAN+rVV10": 13, "rev-vdW-DF2": -4, "RPBE-D3": -17, "HSE06-D3": 13, "ωB97M-V": 7}, "parts_of_RPA+rSE_eV": {"without_correlation": -0.19, "RPA_correlation": -0.87, "single_excitations": -0.14}, "the_cluster": {"adsorption_energy_on_it_alone_eV": {"r²SCAN+rVV10": -1.14, "ωB97M-V": -1.06, "Hartree–Fock": -0.36, "MP2": -1.04, "RPA": -0.89, "RPA+rSE": -1.03, "CCSD(T)": -1.02}, "the_slab's_CCSD(T)_value_with_r²SCAN+rVV10_in_place_of_RPA+rSE_eV": -1.21, "whole_counterpoise_correction_of_extrapolated_MP2_eV": 0.021, "largest_T1_diagnostic": 0.012, "structure": {"about": "In Å, with z along the outward normal. The cluster's last 9 H are its caps.", "adsorbate": ["Al 0.00 0.00 0.00", "C -1.61 -0.65 0.88", "H -1.51 -0.65 1.97", "H -1.86 -1.67 0.59", "H -2.48 -0.02 0.65", "C 0.70 1.82 0.17", "H -0.09 2.55 0.39", "H 1.21 2.18 -0.73", "H 1.43 1.88 0.98", "Cl 1.66 -1.45 0.07"], "cluster": ["Si 1.94 -1.94 -4.61", "Si 0.99 2.74 -4.60", "O -1.64 0.70 -4.17", "O 2.97 -0.84 -4.04", "O 2.05 3.82 -4.05", "O 1.47 -2.81 -3.34", "O 0.51 1.87 -3.32", "Si 0.20 -3.69 -2.87", "Si -0.84 1.13 -2.85", "Si 4.00 -0.52 -2.82", "Si 2.99 4.24 -2.81", "O -0.79 -2.70 -1.99", "O -1.76 2.11 -1.94", "O 3.27 0.44 -1.72", "O 2.09 5.17 -1.81", "H -1.73 -2.95 -1.96", "H -2.71 1.89 -1.90", "H 2.76 -0.03 -1.03", "H 1.14 4.96 -1.77", "O -0.42 -0.16 -1.90", "O -0.87 4.63 -2.12", "O 4.73 -1.81 -2.16", "O 3.78 3.03 -2.08", "O 0.86 -4.90 -2.04", "H -0.62 -1.13 -2.09", "H -1.31 3.78 -1.93", "H 4.29 -2.66 -1.93", "H 3.43 2.14 -1.85", "H 0.47 -5.79 -1.91", "H 2.60 -2.78 -5.65", "H 0.73 -1.33 -5.23", "H 1.64 1.91 -5.64", "H -0.20 3.39 -5.22", "H -2.27 0.04 -4.47", "H -0.60 -4.07 -4.06", "H 5.13 0.27 -3.36", "H 4.11 5.07 -3.31", "H -1.31 5.37 -2.54"]}}, "run_times": ["r²SCAN+rVV10 and ωB97M-V on capped clusters or the free adsorbate, in a quadruple-zeta basis, in the DFT code (48 atoms): 10 s on one H100.", "r²SCAN+rVV10 and ωB97M-V on capped clusters or the free adsorbate, in a quadruple-zeta basis, in the DFT code (10 atoms): 6 s on 16 vCPUs (AMD EPYC).", "MP2 on capped clusters or the adsorbate, in triple- and quadruple-zeta bases, in the DFT code (48 atoms): 156 s on one H200.", "MP2 on capped clusters or the adsorbate, in triple- and quadruple-zeta bases, in the DFT code (10 atoms): 7 s on 16 vCPUs (AMD EPYC).", "the RPA on PBEsol's orbitals, for capped clusters or the adsorbate, in triple- and quadruple-zeta bases, in the DFT code (48 atoms): 137 s on one H200.", "the RPA on PBEsol's orbitals, for capped clusters or the adsorbate, in triple- and quadruple-zeta bases, in the DFT code (10 atoms): 7 s on 16 vCPUs (AMD EPYC).", "CCSD(T) on capped clusters or the free adsorbate, in a triple-zeta basis, in the DFT code (48 atoms): 47 s on one H200.", "CCSD(T) on capped clusters or the free adsorbate, in a triple-zeta basis, in the DFT code (10 atoms): 6 s on 16 vCPUs (AMD EPYC).", "the RPA on PBEsol's orbitals, in the DFT code (157 atoms): 74 s on one H200.", "the RPA on PBEsol's orbitals, in the DFT code (147 atoms): 77 s on one H100.", "the RPA on PBEsol's orbitals, for the free adsorbate, in the DFT code (10 atoms): 28 s on one H100."]}